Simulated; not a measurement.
{"formula": "Na4MgSi2Te6", "space_group": "C2", "property": "refractive index and optical absorption", "method": {"name": "r²SCAN+rVV10 by independent particles, moved to HSE06's gap, without excitons, local fields, phonons or spin–orbit coupling", "program": "dft", "known_error": "In our tests on 54 crystals with direct gaps over 1.2 eV, it missed the refractive index measured below the gap by 3% on average, while Abbe numbers were about a quarter too high, and absorption near the edge was often only half the measured."}, "notes": ["If p, d or f levels of Te form a band edge, spin–orbit coupling mixes them, which can brighten a weak or forbidden transition, though not one that parity forbids, and can shrink the spread between polarisations.", "The onsets share the error of HSE06's gap. In our tests on 150 semiconductors to which it gave 1 to 4 eV, HSE06 missed the measured gap by 0.3 eV on average, and was up to about 1 eV too narrow in ionic ones.", "Coordinates of k are in the reciprocal axes of the conventional cell.", "The remaining notes are on the crystal's structure and ground state.", "The gap in r²SCAN+rVV10 is typically 20 to 30% too narrow, by our tests.", "With spin–orbit coupling a gap in r²SCAN+rVV10 is usually too narrow, so it needn't be nearer the real one than the gap without."], "caution": "Some of these results are doubtful; see the notes after them.", "structure": {"cell": {"a": 8.123, "b": 12.818, "c": 7.574, "beta": 107.07}, "sites": [["Na", "2a", 0, 0, 0], ["Na", "2a", 0, 0.3063, 0], ["Na", "2a", 0, 0.6277, 0], ["Na", "2b", 0, 0.4625, 0.5], ["Mg", "2b", 0, 0.8172, 0.5], ["Si", "4c", 0.1506, 0.1431, 0.5545], ["Te", "4c", 0.2268, 0.975, 0.7343], ["Te", "4c", 0.2373, 0.654, 0.7206], ["Te", "4c", 0.2357, 0.7994, 0.2498]], "relaxed_in": "r²SCAN+rVV10", "starting_structure": "a guess, made by putting other elements into another crystal's structure, and relaxing or resizing it with learned potentials"}, "values": {"refractive_index_at_long_wavelengths": 2.51, "electronic_permittivity": 6.32, "refractive_index_at_589_nm": 2.75, "refractive_index_at_589_nm_by_polarisation": {"nearly perpendicular to the bc plane": 2.6, "at 9° from c": 2.77, "along b": 2.86}, "birefringence_at_long_wavelengths": 0.2, "birefringence_at_589_nm": 0.257, "abbe_number": null, "onset_of_direct_absorption_at_1_per_μm_eV": 2.76, "onset_above_band_gap_eV": 0.17, "onset_of_direct_absorption_at_10_per_μm_eV": 3.09, "direct_absorption_at_589_nm_per_μm": 0, "efficiency_of_an_ideal_solar_cell_0.5_μm_thick_by_direct_absorption_percent": 7.8}, "ground_state": {"method": "r²SCAN+rVV10", "program": "dft", "energy_above_hull_meV_per_atom": 0, "magnetic_order": "none"}, "notes_on_the_results": {"notes": ["Every transition is moved up by 0.40 eV, which makes the least direct gap 2.62 eV, as in HSE06. The band gap in HSE06 is 2.59 eV, and without phonons nothing is absorbed between the two.", "The transition across r²SCAN+rVV10's least direct gap, at a point near k = (0.2, 0, 0.33), is weak: its Kane energy 2|p|²/m is 0.22 eV, as a mean over polarisations. The first transition at that point whose mean Kane energy is 1 eV or more lies 1.15 eV higher.", "Some polarisation reaches 1 per μm at 2.73 eV, and at 2.95 eV all of them do, a spread of 0.22 eV. The first polarisation lies at 31° from a and the last nearly perpendicular to the ab plane, 67° apart.", "Up to 10 eV, the mean ε₂, smoothed by 0.1 eV, has a peak of 11 at 6.2 eV.", "The mean index rises by 0.2375 from 656 to 486 nm, for an Abbe number of 7.4, which doesn't count, since the crystal absorbs at or near those wavelengths.", "Sunlight (AM1.5G) offers 5.1 mA/cm² above the band gap of 2.59 eV, of which a film 500 nm thick on a mirror, with no reflection at its front, absorbs 3.7. With only the radiative loss of a perfect absorber with that gap, a film's efficiency would be 7.8%.", "Spin–orbit coupling, which is left out, narrows the least direct gap by 0.13 eV, and may move the onsets by as much."]}, "run_times": {"this_property": ["HSE06 single point with band energies (13 atoms, 3×3×3 k-mesh, bands at 10 k-points): 48 s on 16 vCPUs (Intel Xeon).", "r²SCAN+rVV10 single point with independent-particle optics (13 atoms, 48 k-points, 142 bands, k·p interpolation between the k-points): 2.1 min on 4 vCPUs (Intel Xeon).", "r²SCAN+rVV10 single point with independent-particle optics (13 atoms, 48 k-points, 1 k-point for the optics, 25 empty bands): 76 s on 4 vCPUs (Intel Xeon).", "Together these used 26 vCPU-minutes."]}}